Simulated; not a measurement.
{"formula": "CaCuSF", "space_group": "P4/nmm", "property": "point defect", "of": {"defect": "F on S's site"}, "method": {"name": "HSE06 supercell at one k-point, with the atoms held where r²SCAN left them after a search in PBEsol, and corrected for its size", "program": "VASP 6.6.1, with our DFT code for the band gap and the permittivities, and pydefect 0.10.1 for the correction"}, "notes": ["Charges from +1 to −1 were calculated, in a supercell of 64 atoms whose images lie 10.7 Å apart. There, at one mean-value k-point, away from Γ, VASP relaxed 13 defect structures with PBEsol, and then, with r²SCAN, the best at each charge that the defect held. A relaxation stops, often at its first step in the second functional, once it is predicted to gain under 4 meV more in the first or 8 meV in the second, and that gain is counted. One that runs out of steps may have up to 50 meV left. The size correction (after Kumagai and Oba) uses a static permittivity of 12.2 to 14.8 by axis.", "Only the nearest neighbours are listed, so longer bonds may be left out.", "The remaining notes are on the crystal's structure and ground state.", "r²SCAN puts Cu's and Ag's filled d levels too high, so such a compound's gap is typically 0.6 to 1.1 eV too narrow, and can close."], "caution": "Some of these results are doubtful; see the notes after them.", "values": {"host_band_gap_eV": 2.9, "stable_charges": [1, -1], "further_charges_may_be_stable": true, "transition_levels": [{"charges": "+1/-1", "above_valence_band_eV": 1.38, "below_conduction_band_eV": 1.51}]}, "structure": {"origin_choice": 2, "cell": {"a": 3.784, "c": 8.382}, "sites": [["Ca", "2c", 0.25, 0.25, 0.3402], ["Cu", "2a", 0.75, 0.25, 0], ["S", "2c", 0.25, 0.25, 0.8247], ["F", "2b", 0.75, 0.25, 0.5]], "relaxed_in": "r²SCAN", "starting_structure": "a calculated one, made by putting other elements into a structure from the Materials Project or the Crystallography Open Database and relaxing it with the learned potential PET-OMat"}, "ground_state": {"method": "r²SCAN", "program": "our DFT code", "energy_above_hull_meV_per_atom": 3, "magnetic_order": "none"}, "notes_on_the_results": {"notes": ["VASP then ran HSE06 on three of the defect's structures and on the perfect cell, with the atoms held. Those are the states that were stable in r²SCAN or might become so, and the hybrid hasn't tested any other charge. The valence-band top is the perfect cell's highest level, moved by r²SCAN's step from its k-point to the true top, and the gap of 2.9 eV is HSE06's by our DFT code.", "As the Fermi level rises through the gap, the defect's charge goes from +1 to −1. (+1/−1) lies 1.38 eV above the valence-band top and 1.51 eV below the conduction-band bottom. It takes more than one electron at once, but there the charge 0 lies 0.05 eV higher, so near that a negative U isn't shown.", "Counting from the valence-band top, the study from r²SCAN's energies, in the same gap, has (+1/−1) at 1.35 eV.", "At a charge of +1, it has 4 Ca at 2.39 to 3.14 Å, 3 F at 2.68 to 2.91 Å and 1 Cu at 2.81 Å, where S had 4 Cu at 2.40 Å and 4 Ca at 3.01 Å (of which 3 Cu are now 3.12 to 3.43 Å away), and lies 0.7 Å off the site. At a charge of −1, it has 5 Ca at 2.50 to 2.86 Å and 4 F at 2.53 to 2.56 Å, where S had 4 Cu at 2.40 Å and 4 Ca at 3.01 Å (of which 4 Cu are now 3.15 to 3.23 Å away), and lies 1.2 Å off the site.", "HSE06 often makes so wide a gap too narrow, by a few tenths of an eV or, in the widest, by over 2 eV, so levels may lie further from one edge or both than is given, and one just inside the true gap may be missed."], "on_the_method": {"known_error": "This sort of defect wasn't checked systematically, but donors' levels deeper than 0.1 eV were 0.3 eV from measured ones on average, and anion vacancies' 0.5 eV."}}, "run_times": {"this_property": ["Our DFT code, r²SCAN single point (8 atoms, 72 k-points): 7 s on 4 vCPUs (AMD EPYC).", "Our DFT code, HSE06 single point (8 atoms, 72 k-points): 14 s on 16 vCPUs (AMD EPYC).", "Our DFT code, r²SCAN single point with band energies (8 atoms, 144 k-points, bands at 4 k-points): 9 s on 4 vCPUs (AMD EPYC).", "Our DFT code, r²SCAN DFPT Γ-point phonons, permittivity and Born charges with their ground state (8 atoms, 128 k-points, further k-points of its own for the field's response): 27 s on 16 vCPUs (AMD EPYC).", "pydefect, finite-size charge corrections, 13 runs: 1 to 3 s each on 4 vCPUs (AMD EPYC), summing to 25 s.", "Its runs, timed or not, include those on the perfect crystal, and the semilocal search for the defect's structures."]}}